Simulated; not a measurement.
{"formula": "Ag2HgSnS4", "space_group": "Pmn2_1", "property": "Mössbauer parameters", "of": {"nucleus": "119Sn"}, "method": {"name": "r²SCAN+rVV10", "program": "dft", "known_error": "In our tests its isomer shifts missed 27 measured ones by 0.12 mm/s on average, and its splittings were typically a quarter off, and too large for tin(II)."}, "notes": ["The parameters are for atoms at rest. Velocities are for the γ ray of 23.87 keV. The splitting has the sign of eQVzz, for the excited level's tabulated quadrupole moment Q of −132 mb (Stone, IAEA, INDC(NDS)-0833, 2021).", "The isomer shift is against CaSnO₃ or SnO₂, from the density at the nucleus by a straight line that is fitted to the measured shifts of 27 sites. How well it ranks similar crystals hasn't been tested.", "Spin–orbit coupling is left out, which can move the gradients at and beside Hg and Sn. In our tests it moved some heavy elements' by next to nothing, and Bi's in Bi₂Se₃ by over half.", "The remaining notes are on the crystal's structure and ground state.", "The ground state's two gaps alone don't show whether spin–orbit coupling has inverted the bands.", "r²SCAN+rVV10 puts Cu's and Ag's filled d levels too high, so such a compound's gap is typically 0.6 to 1.1 eV too narrow, and can close."], "values": {"sites": {"Sn": {"isomer_shift_mm_per_s": 1.42, "quadrupole_splitting_mm_per_s": -0.11, "Vzz_1e21_V_per_m2": 1.24, "asymmetry": 0.43, "Vzz_axis": "at 77° to its shortest bond (to S)"}}}, "structure": {"cell": {"a": 8.003, "b": 7.174, "c": 6.772}, "sites": [["Ag", "4b", 0.2545, 0.1692, 0], ["Hg", "2a", 0, 0.647, 0.0154], ["Sn", "2a", 0, 0.3323, 0.5142], ["S", "2a", 0, 0.3208, 0.158], ["S", "2a", 0, 0.6474, 0.6361], ["S", "4b", 0.243, 0.1636, 0.6296]], "relaxed_in": "r²SCAN+rVV10", "starting_structure": "a calculated one from the Materials Project"}, "ground_state": {"method": "r²SCAN+rVV10", "program": "dft", "energy_above_hull_meV_per_atom": 17, "magnetic_order": "none"}, "notes_on_the_results": {"notes": ["By Löwdin's projections, Sn's valence shell holds 1.18 s and 1.97 p electrons, of which the p orbital along the axis of Vzz holds 0.65 electrons, and the two across it 0.66 each on average. These counts move charge from anions to cations, so they compare only between sites with like neighbours, and to about 0.03 electron. In our tests an imbalance of under 0.2 electron followed the gradient poorly. In a few test crystals an s electron was worth about +3.6 mm/s of shift, and a p electron −0.4."]}, "run_times": {"this_property": ["r²SCAN+rVV10 single point with electric field gradients (16 atoms, 96 k-points): 38 s on 4 vCPUs (AMD EPYC).", "r²SCAN+rVV10 single point (16 atoms, 96 k-points): 55 s on 4 vCPUs (AMD EPYC).", "Together these used 6.2 vCPU-minutes."]}}